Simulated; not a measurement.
{"formula": "Ba2CuZn6Al", "space_group": "R-3m", "property": "relaxed structure and formation energy", "method": {"name": "r²SCAN", "program": "dft", "known_error": "On alloys and other crystals with few anions or none in our tests, it missed measured formation enthalpies by 0.05 eV per atom and volumes by 1.5% on average. Its competing phases and elements may have used any of our builds. Put on one zero, their energies agreed within 0.13 meV per atom in nine of ten, but about one magnetic run in fifty ended in another state."}, "notes": ["A learned potential took the relaxation's first steps, and DFT finished it. No distortion of lower symmetry was looked for, except any that an order of spins or orbitals brings, so the crystal may be unstable against one.", "The hull is built from a list of measured and predicted phases of these elements, in the same method. Most of those were relaxed by a learned potential and then loosely by DFT, which in a few left the potential's cell as it was.", "In our tests the cohesive energies of 22 transition metals missed by 0.4 eV per atom on average, and a compound carries its elements' errors in proportion.", "The states at the Fermi level are averaged over about 0.1 eV.", "The formation energy is relative to bcc Ba, fcc Cu, hcp Zn and fcc Al.", "Our list of phases has no other structure of this formula, so none was compared."], "values": {"formation_energy_eV_per_atom": -0.218, "energy_above_hull_meV_per_atom": 45, "cohesive_energy_eV_per_atom": 2.26, "band_gap_eV": 0.0, "states_at_fermi_level_per_eV_per_atom": 0.49, "unenhanced_sommerfeld_coefficient_mJ_per_K2_per_mol_of_atoms": 1.15, "density_g_per_cm3": 5.79, "volume_Å3_per_atom": 21.71, "magnetic_order": "none", "dimensions_of_bonding": 3, "is_polar": false, "nearest_neighbours_Å": {"Cu–Zn": 2.38, "Zn–Al": 2.65, "Ba–Zn": 3.42}, "neighbours": {"Ba": "12 Zn (3 at 3.42, 6 at 3.61 and 3 at 3.62 Å), 1 Cu at 3.62 Å, 3 Al at 3.82 Å and 3 Ba at 3.99 Å", "Cu": "6 Zn at 2.38 Å and 2 Ba at 3.62 Å", "Zn": "1 Cu at 2.38 Å, 4 Zn (2 at 2.62 and 2 at 2.73 Å), 1 Al at 2.65 Å and 4 Ba (1 at 3.42, 2 at 3.61 and 1 at 3.62 Å)", "Al": "6 Zn at 2.65 Å and 6 Ba at 3.82 Å [icosahedron]"}, "lowest_mixture_of_other_formulas": [{"formula": "BaZn5", "space_group": "Cmcm", "share_of_atoms": 0.643, "formation_energy_eV_per_atom": -0.26, "structure_is_from": "the Materials Project"}, {"formula": "BaCu2Al3", "space_group": "Cmcm", "share_of_atoms": 0.15, "formation_energy_eV_per_atom": -0.336, "structure_is_from": "OQMD"}, {"formula": "Ba2Zn3", "space_group": "Immm", "share_of_atoms": 0.107, "formation_energy_eV_per_atom": -0.215, "structure_is_from": "Alexandria"}, {"formula": "BaCu2Al", "space_group": "R-3m", "share_of_atoms": 0.1, "formation_energy_eV_per_atom": -0.224, "structure_is_by_analogy": true}], "energy_above_that_mixture_meV_per_atom": 45}, "structure": {"cell": {"a": 6.513, "c": 17.724}, "sites": [["Ba", "6c", 0, 0, 0.2041], ["Cu", "3a", 0, 0, 0], ["Zn", "18h", 0.134, 0.866, 0.6228], ["Al", "3b", 0, 0, 0.5]], "relaxed_in": "r²SCAN", "before_relaxation": {"source": "a calculated one from the Alexandria database", "space_group": "R-3m", "cell": {"a": 6.605, "c": 17.934}, "sites": [["Ba", "6c", 0, 0, 0.2066], ["Cu", "3a", 0, 0, 0], ["Zn", "18h", 0.1352, 0.8648, 0.6204], ["Al", "3b", 0, 0, 0.5]]}}, "notes_on_the_results": {"notes": ["No lower state came from starting with parallel spins."]}, "run_times": {"relaxation_and_ground_state": ["The learned potential PET-MAD, first guess at the structure, which DFT may not use (10 atoms): 21 s on 4 vCPUs (AMD EPYC).", "r²SCAN single point, 5 runs (10 atoms): from 8 s (196 k-points, light settings) to 18 s (196 k-points, spin-polarised, light settings) on 4 vCPUs (AMD EPYC), summing to 66 s.", "r²SCAN relaxation (10 atoms, 6×6×6 k-mesh, 5 steps): 11 s on 16 vCPUs (AMD EPYC).", "r²SCAN single point with band energies (10 atoms, 6×6×6 k-mesh, bands at 111 k-points): 11 s on 16 vCPUs (AMD EPYC).", "Together these used 12 vCPU-minutes."]}}